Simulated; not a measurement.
{"formula": "Ag3SeF", "space_group": "R3", "property": "effective masses", "method": {"name": "r²SCAN without spin–orbit coupling or phonons, as the bare bands' conductivity masses, averaged over each edge's carriers at 300 K", "program": "The DFT code and BoltzTraP2 26.3.1"}, "notes": ["A carrier's mass is the harmonic mean over directions.", "The distance to the next band is the least at one k-point, among the states within 0.1 eV of the edge.", "Coordinates of k are in the reciprocal axes of the conventional cell.", "The remaining notes are on the crystal's structure and ground state.", "r²SCAN puts Cu's and Ag's filled d levels too high, so such a compound's gap is typically 0.6 to 1.1 eV too narrow, and can close."], "caution": "Some of these results are doubtful; see the notes after them.", "values": {"electron_mass_mₑ": 0.49, "electron_masses_by_direction_mₑ": {"in the ab plane": 0.58, "along c": 0.37}, "electron_density_of_states_mass_mₑ": 0.51, "effective_density_of_conduction_states_at_300_K_per_cm3": 9.2e+18, "conduction_bottom_at": "Γ", "distance_to_the_next_conduction_band_eV": 3.16, "hole_mass_mₑ": 0.8, "hole_masses_by_direction_mₑ": {"in the ab plane": 1.0, "along c": 0.56}, "hole_density_of_states_mass_mₑ": 4.5, "effective_density_of_valence_states_at_300_K_per_cm3": 2.4e+20, "valence_top_at": "zone-boundary point k = (0.5, 0, 0.5)", "distance_to_the_next_valence_band_eV": 0.4}, "structure": {"cell": {"a": 6.363, "c": 8.648}, "sites": [["Ag", "9b", 0.0249, 0.2753, 0], ["Se", "3a", 0, 0, 0.7688], ["F", "3a", 0, 0, 0.3566]], "relaxed_in": "r²SCAN", "starting_structure": "a calculated one, made by putting other elements into a structure from the Materials Project or the Crystallography Open Database and relaxing it with the learned potential PET-OMat"}, "ground_state": {"method": "r²SCAN", "program": "dft", "energy_above_hull_meV_per_atom": 42, "magnetic_order": "none"}, "notes_on_the_results": {"notes": ["The gap of these bands, 0.63 eV, is well under HSE06's with spin–orbit coupling, 1.18, so their edges may be other states than the real ones, or have other shapes.", "The remaining notes are on the crystal's structure and ground state.", "The crystal lies 42 meV per atom above another structure of this formula, one from OQMD in space group P2_1/c."], "on_the_method": {"known_error": "These bands' gap is far from HSE06's, which our tests don't cover, and a light band's mass can then be off by a factor of two or more."}}, "run_times": {"this_property": ["r²SCAN single point with band energies, 6 runs (5 atoms, 250 k-points): from 8 s (bands at 112 k-points) to 40 s (bands at 299 k-points) on 4 vCPUs, summing to 1.9 min.", "BoltzTraP2, band interpolation and Boltzmann transport (5 atoms, 3 bands, 645 irreducible k-points): 14 s on 4 vCPUs (AMD EPYC).", "Together these used 8.7 vCPU-minutes."]}}